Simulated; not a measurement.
{"formula": "CaRhO3", "space_group": "Pnma", "property": "relaxed structure and formation energy", "method": {"name": "r²SCAN", "program": "dft", "known_error": "On oxides and halides in our tests, it missed measured formation enthalpies by 0.07 eV per atom and volumes by 1% on average. Its competing phases and elements may have used any of our builds. Put on one zero, their energies agreed within 0.13 meV per atom in nine of ten, but about one magnetic run in fifty ended in another state."}, "notes": ["A learned potential took the relaxation's first steps, and DFT finished it. No distortion of lower symmetry was looked for, except any that an order of spins or orbitals brings, so the crystal may be unstable against one.", "The hull is built from a list of measured and predicted phases of these elements, in the same method. Most of those were relaxed by a learned potential and then loosely by DFT, which in a few left the potential's cell as it was.", "In our tests the cohesive energies of 22 transition metals missed by 0.4 eV per atom on average, and a compound carries its elements' errors in proportion.", "The states at the Fermi level are averaged over about 0.1 eV.", "A label such as O1 counts that element's sites, in the structure's order.", "The formation energy is relative to fcc Ca, fcc Rh and O₂ molecules.", "A real form can lie above another if it is made at high pressure or temperature. DFT can also misrank two forms, as r²SCAN puts rutile above anatase, and hcp Co above bcc.", "Without a U, r²SCAN can turn an insulating oxide or halide with moments into a metal.", "The calculation leaves out spin–orbit coupling, which is strong on Rh, and can change or remove the moments, and with them the order and any gap.", "r²SCAN can give a metal moments that are too large, or that the real one lacks, and can choose the wrong order."], "structure": {"cell": {"a": 5.58, "b": 7.618, "c": 5.296}, "sites": [["Ca", "4c", 0.0648, 0.25, 0.4816], ["Rh", "4a", 0, 0, 0], ["O", "4c", 0.465, 0.25, 0.6035], ["O", "8d", 0.1973, 0.5518, 0.6918]], "relaxed_in": "r²SCAN", "before_relaxation": {"source": "a calculated one from the Materials Project", "space_group": "Pnma", "cell": {"a": 5.589, "b": 7.629, "c": 5.308}, "sites": [["Ca", "4c", 0.0642, 0.25, 0.4816], ["Rh", "4a", 0, 0, 0], ["O", "4c", 0.4659, 0.25, 0.6025], ["O", "8d", 0.1978, 0.5512, 0.6924]]}}, "values": {"formation_energy_eV_per_atom": -1.893, "energy_above_hull_meV_per_atom": 25, "cohesive_energy_eV_per_atom": 5.1, "band_gap_eV": 0.0, "states_at_fermi_level_per_eV_per_atom": 0.35, "unenhanced_sommerfeld_coefficient_mJ_per_K2_per_mol_of_atoms": 0.82, "density_g_per_cm3": 5.63, "volume_Å3_per_atom": 11.26, "magnetic_order": "ferromagnetic", "kind_of_order_is_decided_in_this_method": true, "net_moment_μB_per_formula_unit": 1.0, "dimensions_of_bonding": 3, "is_polar": false, "nearest_neighbours_Å": {"Rh–O": 1.99, "Ca–O": 2.27}, "neighbours": {"Ca": "8 O at 2.27 to 2.66 Å [1 more O at 3.15 Å]", "Rh": "6 O (2 at 1.99 and 4 at 2.01 Å) [RhO₆ octahedron]", "O1": "2 Rh at 1.99 Å (146° apart) and 2 Ca at 2.27 and 2.32 Å", "O2": "2 Rh at 2.01 Å (146° apart) and 3 Ca (1 at 2.29, 1 at 2.53 and 1 at 2.66 Å)"}, "shortest_distances_of_other_pairs_Å": {"Ca–Rh": 3.09, "Ca–Ca": 3.71, "Rh–Rh": 3.81}, "lowest_mixture_of_other_formulas": [{"formula": "Ca5Rh3O12", "space_group": "P-62m", "share_of_atoms": 0.667, "formation_energy_eV_per_atom": -2.113, "structure_is_from": "our own calculations"}, {"formula": "CaRh3O6", "space_group": "P2_1/c", "share_of_atoms": 0.333, "formation_energy_eV_per_atom": -1.457, "structure_is_by_analogy": true}], "energy_above_that_mixture_meV_per_atom": 1}, "measured": ["The measured Debye temperature is 530 K, from the heat capacity (assessed by Zarzycki et al., arXiv:1806.03923, 2018)."], "notes_on_the_results": {"notes": ["Through its 8 O, Ca shares faces with 2 Rh, edges with 4 Ca and 4 Rh, and corners with 6 Ca and 2 Rh. Through its 6 O, Rh shares faces with 2 Ca, edges with 4 Ca, and corners with 2 Ca and 6 Rh (Rh–O–Rh 146°).", "The crystal lies 25 meV per atom above another structure of this formula, one from the Materials Project in space group Cmcm. That structure has a formation energy of −1.919 eV per atom and 11.1 Å³ per atom, and is listed with 10 atoms in its primitive cell. On its own mesh of k-points, that structure's gap is zero in r²SCAN (a full calculation may find another magnetic order, and a gap that differs by about 1 eV). The Materials Project or the COD lists a sample in that space group.", "The relaxed crystal is itself among the listed phases, one from the Materials Project, and the Materials Project or the COD lists a sample in its space group."]}, "run_times": {"relaxation_and_ground_state": ["r²SCAN single point, 2 runs (20 atoms): 19 s (54 k-points, spin-polarised) and 19 s (144 k-points, light settings) on 4 vCPUs (AMD EPYC).", "r²SCAN single point, 27 runs (spin-polarised): from 9 s (20 atoms, 160 k-points, light settings) to 2.6 min (80 atoms, 128 k-points) on 16 vCPUs (AMD EPYC), summing to 16 min.", "r²SCAN relaxation, 5 runs (spin-polarised): from 26 s (20 atoms, 180 k-points, 6 steps) to 2.8 min (80 atoms, 48 k-points, 5 steps) on 16 vCPUs (AMD EPYC), summing to 7.1 min.", "r²SCAN single point with band energies, 2 runs (20 atoms, 512 k-points, spin-polarised): 35 s (bands at 22 k-points) and 55 s (bands at 205 k-points) on 16 vCPUs (AMD EPYC).", "Together these used 6.5 vCPU-hours."]}}